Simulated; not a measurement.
{"formula": "C30H22N4O8", "space_group": "P-1", "property": "band gap", "method": {"name": "HSE06, without phonons or spin–orbit coupling, but for the values that name the coupling", "program": "dft", "known_error": ""}, "notes": ["Coordinates of k are in the reciprocal axes of the conventional cell."], "structure": {"cell": {"a": 7.255, "b": 9.315, "c": 9.998, "alpha": 66.59, "beta": 73.66, "gamma": 78.54}, "sites": [["C", "2i", 0.0875, 0.0787, 0.351], ["C", "2i", 0.11, 0.9404, 0.6087], ["C", "2i", 0.1343, 0.7828, 0.2138], ["C", "2i", 0.1537, 0.6933, 0.3577], ["C", "2i", 0.1744, 0.1763, 0.193], ["C", "2i", 0.1965, 0.0187, 0.4595], ["C", "2i", 0.2023, 0.5029, 0.6604], ["C", "2i", 0.226, 0.4097, 0.803], ["C", "2i", 0.2261, 0.8831, 0.7273], ["C", "2i", 0.2539, 0.5428, 0.3902], ["C", "2i", 0.277, 0.4459, 0.5439], ["C", "2i", 0.3043, 0.5823, 0.1308], ["C", "2i", 0.3291, 0.4875, 0.2723], ["C", "2i", 0.3736, 0.2942, 0.5792], ["C", "2i", 0.3902, 0.2085, 0.7256], ["H", "2i", 0.0573, 0.8994, 0.1826], ["H", "2i", 0.0895, 0.7433, 0.4431], ["H", "2i", 0.1238, 0.6177, 0.6454], ["H", "2i", 0.1673, 0.4504, 0.8955], ["H", "2i", 0.1918, 0.7992, 0.9904], ["H", "2i", 0.3236, 0.1685, 0.0029], ["H", "2i", 0.3485, 0.0363, 0.4286], ["H", "2i", 0.3542, 0.545, 0.0361], ["H", "2i", 0.4073, 0.3723, 0.2877], ["H", "2i", 0.4392, 0.242, 0.4951], ["H", "2i", 0.4637, 0.0905, 0.7565], ["O", "2i", 0.1259, 0.3174, 0.1439], ["O", "2i", 0.1331, 0.8964, 0.8511], ["O", "2i", 0.303, 0.0993, 0.1175], ["O", "2i", 0.3979, 0.831, 0.6976], ["N", "2i", 0.2111, 0.7262, 0.104], ["N", "2i", 0.3187, 0.2649, 0.8358]], "relaxed_in": "r²SCAN+rVV10", "starting_structure": "a measured one from the Crystallography Open Database"}, "values": {"band_gap_eV": 3.56, "gap_type": "indirect", "valence_top_at": "zone-boundary point k = (0.5, 0, 0)", "conduction_bottom_at": "zone-boundary point k = (0, 0.5, 0)", "least_direct_gap_eV": 3.59, "least_direct_gap_at": "zone-boundary point k = (0, 0.5, 0)", "band_gap_with_spin_orbit_eV": 3.56}, "ground_state": {"method": "r²SCAN+rVV10", "program": "dft", "energy_above_hull_meV_per_atom": 215, "band_gap_eV": 2.46, "magnetic_order": "none"}, "notes_on_the_results": {"notes": ["Spin–orbit coupling doesn't change the gap in r²SCAN on this structure, and so is taken not to change HSE06's."]}, "run_times": {"this_property": ["HSE06 single point with band energies (64 atoms, 24 k-points, bands at 4 k-points): 28 s on 32 vCPUs (AMD EPYC).", "r²SCAN single point, 2 runs (64 atoms): 9 s (24 k-points) and 17 s (72 k-points) on 16 vCPUs (AMD EPYC).", "r²SCAN single point with band energies, 3 runs (64 atoms, 24 k-points): from 14 s (bands at 30 k-points) to 32 s (bands at 95 k-points) on 16 vCPUs, summing to 74 s.", "r²SCAN+SOC single point with band energies (64 atoms, 24 k-points, with a search for the band edges over many further k-points): 36 s on 16 vCPUs (AMD EPYC).", "Together these used 51 vCPU-minutes.", "Of these, the runs added for a study of the band edges with spin–orbit coupling (methods run: r²SCAN, r²SCAN+SOC) used 36 vCPU-minutes.", "A calculation may also rest on runs that weren't added for it."]}}